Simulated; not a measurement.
{"formula": "VCuZn6", "space_group": "P4/mmm", "property": "orbital make-up of the electronic states", "method": {"name": "r²SCAN, with Löwdin's projections of the states", "program": "our DFT code", "known_error": "In our tests on 61 crystals, our DFT code and VASP agreed within 0.05 eV on a centre and 1 point on a share nine times in ten, but another choice of orbitals often changes a share by 10 to 60% of itself, and typically moves a centre by 0.1 eV, or by 0.3 for an early metal's d and 0.7 for a metal's p."}, "notes": ["Our DFT code projects the states on free atoms' orbitals, made orthogonal by Löwdin's method, and our own script averages over energy, so counts and shares are approximate.", "A shell's centre is the mean energy of the middle 80% of its filled states, over all its element's atoms, and its marks are the means around their 10% and 90% points. Its count includes its share of the bonds, so a formally empty shell has one too.", "In our tests against measurement (in arXiv:1505.05245 and arXiv:2007.11150), r²SCAN put the d states of Zn and Cd 1.6 to 3.2 eV too high.", "Energies are from the Fermi level, and states are counted down to −12 eV, or −17 for V 3d and Zn 3d. A shell may have gaps between its marks, so its centre is a mean and needn't be a level. Weight in a distant band can pull a mark far out, and the centre too.", "Densities of states are of both spins, and are converged to about 5%, except beside narrow peaks and in dips. Those at the Fermi level are averaged over about 0.1 eV, so beside a steep edge they take in its tail.", "The remaining notes are on the crystal's structure and ground state.", "r²SCAN can give a metal moments that are too large, or that the real one lacks, and can choose the wrong order."], "caution": "Some of these results are doubtful; see the notes after them.", "structure": {"cell": {"a": 3.815, "c": 7.528}, "sites": [["V", "1a", 0, 0, 0], ["Cu", "1b", 0, 0, 0.5], ["Zn", "1c", 0.5, 0.5, 0], ["Zn", "1d", 0.5, 0.5, 0.5], ["Zn", "4i", 0, 0.5, 0.2587]], "relaxed_in": "r²SCAN", "starting_structure": "a calculated one from the Alexandria database"}, "values": {"filled_shells": {"V 3d": {"electrons_per_atom": 4.3, "centre_eV": -1.49, "lower_mark_eV": -4.3, "upper_mark_eV": -0.3}, "Cu 3d": {"electrons_per_atom": 9.8, "centre_eV": -3.53, "lower_mark_eV": -4.4, "upper_mark_eV": -2.8}, "Zn 3d": {"electrons_per_atom": 10.0, "centre_eV": -7.76, "lower_mark_eV": -8.4, "upper_mark_eV": -7.2}}, "states_at_the_fermi_level_per_eV_per_atom": 0.41, "mean_states_per_eV_per_atom_in_ranges_from_the_fermi_level": {"−1.5 to 0 eV": 0.43, "−0.3 to 0 eV": 0.46, "0 to 0.3 eV": 0.41, "0 to 1.5 eV": 0.37}, "shares_at_the_fermi_level_percent": {"V 3d": 38, "Cu 3d": 3, "Zn 3d": 2, "the rest": 57}, "states_at_the_fermi_level_per_eV_per_atom_of_its_element": {"V 3d": 1.25, "Cu 3d": 0.11, "Zn 3d": 0.01}}, "ground_state": {"method": "r²SCAN", "program": "our DFT code", "energy_above_hull_meV_per_atom": 59, "magnetic_order": "antiferromagnetic"}, "notes_on_the_results": {"notes": ["Within 1.5 eV of the Fermi level the density of states, per eV and atom and averaged over about 0.1 eV, is highest (0.56) at −1.15 eV. Within 1.5 eV of the Fermi level it is lowest (0.30) at +1.40 eV.", "The rest of the states lies in shells that aren't named, such as most elements' outer s, or in no orbital, as between the atoms. At the Fermi level it is so large that the named shells are a poor description. Most metals' empty p shells aren't projected on, so their neighbours' counts and shares take in part of that weight.", "The remaining notes are on the crystal's structure and ground state.", "In its magnetic order, a distortion strains the crystal by up to 0.6%, which is averaged out in the structure that is given."]}, "run_times": {"this_property": ["Our DFT code, r²SCAN single point with density of states (16 atoms, 225 k-points, 1,377-point k-mesh for the density of states, spin-polarised): 49 s on 16 vCPUs (Intel Xeon)."]}}